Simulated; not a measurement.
{"formula": "AmAtF", "space_group": "P4/nmm", "property": "orbital make-up of the electronic states", "method": {"name": "r²SCAN+rVV10, with Löwdin's projections of the states", "program": "our DFT code", "known_error": "In our tests on 61 crystals, our DFT code and VASP agreed within 0.05 eV on a centre and 1 point on a share nine times in ten, but another choice of orbitals often changes a share by 10 to 60% of itself, and typically moves a centre by 0.1 eV, or by 0.3 for an early metal's d and 0.7 for a metal's p."}, "notes": ["Our DFT code projects the states on free atoms' orbitals, made orthogonal by Löwdin's method, and our own script averages over energy, so counts and shares are approximate.", "A shell's centre is the mean energy of the middle 80% of its filled states, over all its element's atoms, and its marks are the means around their 10% and 90% points. Its count includes its share of the bonds, so a formally empty shell has one too.", "What a shell has below the lowest energy that is counted, as in the 2s bands of N, O and F, is left out, so its count can be short.", "Energies are from the valence-band top, and states are counted down to −12 eV. A shell may have gaps between its marks, so its centre is a mean and needn't be a level. Weight in a distant band can pull a mark far out, and the centre too.", "In reality the 5f states of Am are much changed by spin–orbit coupling and by correlation, which are left out, so their figures are only a rough guide.", "The shares of the highest filled and the lowest empty state are means over any states that are degenerate with them. Those within 0.3 eV can differ, since a flatter band nearby can outweigh that state.", "The d shell of Am is wide enough to take in part of the neighbours' states, so its weight in the filled states can be too high.", "These states are calculated without spin–orbit coupling, which would split At 6p.", "The remaining notes are on the crystal's structure and ground state.", "Nearly all the compounds of Am and At from which the hull is built are copies of like elements' compounds, so a missing competing phase is likelier than usual.", "Spin–orbit coupling, left out unless a result names it, is strong in At. In our r²SCAN tests it raised four astatides' formation energies by 0.2 eV per At atom, lowered KAtF₄'s by as much, and narrowed the astatides' gaps by up to 0.9 eV.", "A partly filled 5f shell has several states in r²SCAN, and a calculation can end in one that is up to 0.1 eV per atom above the lowest, with another gap and another ranking of the magnetic orders. In our tests against measurement, r²SCAN bound trivalent americium too weakly, by about 0.8 eV for each Am atom, and tetravalent by 0.4. So it can make americium divalent where it really isn't.", "The ground state's moments on americium are the spins alone, without the orbital moments that spin–orbit coupling brings. In trivalent americium, the usual kind, the orbital moment cancels the spin, so americium may really have no moment.", "r²SCAN puts the filled 5f levels of americium too high and the empty ones too low, so the real gap may be much wider than r²SCAN's.", "The ground state's two gaps alone don't show whether spin–orbit coupling has inverted the bands.", "With spin–orbit coupling a gap in r²SCAN+rVV10 is usually too narrow, unless the bands are inverted, so it needn't be nearer the real one than the gap without.", "r²SCAN+rVV10 can choose the wrong magnetic order, or give one to a crystal that really has none."], "caution": "Some of these results are doubtful; see the notes after them.", "structure": {"origin_choice": 2, "cell": {"a": 4.239, "c": 9.155}, "sites": [["Am", "2c", 0.25, 0.25, 0.1511], ["At", "2c", 0.25, 0.25, 0.6676], ["F", "2a", 0.75, 0.25, 0]], "relaxed_in": "r²SCAN+rVV10", "starting_structure": "a guess, made by putting other elements into another crystal's structure, with its cell estimated from like compounds, by learned potentials and a fit to DFT's volumes"}, "values": {"filled_shells": {"Am 6d": {"electrons_per_atom": 1.0, "centre_eV": -5.17, "lower_mark_eV": -7.9, "upper_mark_eV": -1.9}, "Am 5f": {"electrons_per_atom": 7.0, "centre_eV": -0.13, "lower_mark_eV": -0.2, "upper_mark_eV": 0.0}, "At 6p": {"electrons_per_atom": 5.1, "centre_eV": -3.75, "lower_mark_eV": -4.8, "upper_mark_eV": -2.9}, "F 2p": {"electrons_per_atom": 5.5, "centre_eV": -7.56, "lower_mark_eV": -8.0, "upper_mark_eV": -7.0}}, "shares_within_0.3_eV_of_the_valence_band_top_percent": {"Am 5f": 97, "Am 6d": 1, "At 6p": 1, "F 2p": 1}, "shares_within_0.3_eV_of_the_conduction_band_bottom_percent": {"Am 6d": 12, "At 6p": 4, "F 2p": 1, "Am 5f": 1, "the rest": 82}, "shares_of_the_highest_filled_state_percent": {"Am 5f": 95, "At 6p": 2, "Am 6d": 1, "F 2p": 1}, "shares_of_the_lowest_empty_state_percent": {"Am 6d": 8, "At 6p": 2, "Am 5f": 1, "F 2p": 1, "the rest": 88}}, "ground_state": {"method": "r²SCAN+rVV10", "program": "our DFT code", "energy_above_hull_meV_per_atom": 0, "magnetic_order": "antiferromagnetic"}, "notes_on_the_results": {"notes": ["The rest of the states lies in shells that aren't named, such as most elements' outer s, or in no orbital, as between the atoms. At the conduction-band bottom it is so large that the named shells are a poor description. Most metals' empty p shells aren't projected on, so their neighbours' counts and shares take in part of that weight."]}, "run_times": {"this_property": ["Our DFT code, r²SCAN+rVV10 single point with density of states (12 atoms, 100 k-points, 600-point k-mesh for the density of states, spin-polarised): 73 s on 16 vCPUs (Intel Xeon)."]}}